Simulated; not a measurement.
{"formula": "Y2Cu2SnSi", "space_group": "P-6m2", "property": "band gap", "method": {"name": "HSE06, without phonons or spin–orbit coupling", "program": "dft", "known_error": "In our tests HSE06 closed several narrow gaps, of up to 0.3 eV, and an optical one of 0.75 eV. A zero can also be false where the real crystal has a lower symmetry."}, "values": {"band_gap_eV": 0.0, "band_gap_with_spin_orbit_eV": null}, "structure": {"cell": {"a": 4.291, "c": 7.649}, "sites": [["Y", "2g", 0, 0, 0.2379], ["Cu", "1c", "1/3", "2/3", 0], ["Cu", "1f", "2/3", "1/3", 0.5], ["Sn", "1d", "1/3", "2/3", 0.5], ["Si", "1e", "2/3", "1/3", 0]], "relaxed_in": "r²SCAN", "starting_structure": "a calculated one from the Open Quantum Materials Database"}, "ground_state": {"method": "r²SCAN", "program": "dft", "energy_above_hull_meV_per_atom": 67, "band_gap_eV": 0.0, "band_gap_with_spin_orbit_eV": 0.0, "magnetic_order": "none"}, "notes_on_the_results": {"notes": ["HSE06 with spin–orbit coupling wasn't run, since so plain a metal would have no gap with it either."]}, "run_times": {"this_property": ["HSE06 single point with band energies (6 atoms, 196 k-points, bands at 4 k-points): 35 s on 16 vCPUs (AMD EPYC)."]}}